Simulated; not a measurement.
{"formula": "YFe2", "space_group": "Fd-3m", "property": "relaxed structure and ground state", "method": {"name": "BEEF-vdW", "program": "VASP 6.6.1", "in_general": "The crystal is relaxed with density functional theory in VASP, a plane-wave PAW code, using BEEF-vdW, a nonlocal van der Waals functional that was trained on molecules, solids and surfaces, with spin. DFT starts from a learned potential's guess (PET-MAD or PET-OMat) where that lies near the starting structure, and from the starting structure too where the guess goes far. A few collinear magnetic orders are tried wherever a moment survives, and the relaxation keeps the starting symmetry unless such an order lowers it. All this is at 0 K, for perfectly ordered crystals, without zero-point energy, spin–orbit coupling or a Hubbard U. VASP gives the energies, forces and stresses, and our own optimiser moves the atoms and the cell, with the stress corrected for the finite cutoff."}, "values": {"volume_Å3_per_atom": 16.55, "density_g_per_cm3": 6.71, "formation_energy_eV_per_atom": -0.078, "band_gap_eV": 0.0, "magnetic_order": "ferromagnetic", "net_spin_moment_μB_per_formula_unit": 3.55, "largest_atomic_spin_moment_μB": 2.27}, "structure": {"origin_choice": 2, "cell": {"a": 7.351}, "sites": [["Y", "8a", 0.125, 0.125, 0.125], ["Fe", "16d", 0.5, 0.5, 0.5]], "relaxed_in": "BEEF-vdW", "starting_structure": "a calculated one from the Materials Project", "before_relaxation": {"space_group": "Fd-3m", "origin_choice": 2, "cell": {"a": 7.349}, "sites": [["Y", "8a", 0.125, 0.125, 0.125], ["Fe", "16d", 0.5, 0.5, 0.5]]}}, "notes_on_the_results": {"notes": ["Relaxed YFe₂: space group Fd-3m, 6 atoms in the primitive cell, 16.55 Å³ per atom, 6.71 g/cm³", "Neighbours: Y has 12 Fe at 3.05 Å and 4 Y at 3.18 Å. Fe has 6 Fe at 2.60 Å and 6 Y at 3.05 Å [icosahedron].", "Formation energy: −0.078 eV per atom, from hcp Y (space group P6_3/mmc) and ferromagnetic bcc Fe (space group Im-3m).", "Magnetism: ferromagnetic, with a net moment of 3.55 μB per formula unit (μ₀M = 0.832 T). The moments within atomic spheres, whose radii are about 0.4 of each atom's shortest bond and so grow with it, are Y −0.42, Fe 2.27 μB. The opposed moments on Y are too small to count in the order's name, and over 0.5 μB they would make it ferrimagnetic.", "This is the lowest state found from 12 collinear starts. On the structure relaxed from parallel spins, rougher runs with fewer k-points give the states these energies in meV per Fe, by the share of Fe–Fe pairs that are opposed: parallel, 0; 1/4 at 2.60 Å and half at 4.50 Å, +101; 1/3 at 2.60 Å and 2/3 at 4.50 Å, +129; 2/3 at 2.60 Å and 2/3 at 4.50 Å, +239. With each relaxed and with the full k-points, the best other state lies 91 meV per Fe higher. The list leaves out further states, from +241 up.", "Band gap (BEEF-vdW): none, so it is a metal. The density of states at the Fermi level, averaged over about 0.1 eV, is 1.13 per eV per atom. Its spin polarisation is 50%, in favour of the minority spin."]}, "run_times": {"this_calculation": ["VASP, BEEF-vdW single point, 15 runs: from 39 s (6 atoms, 6×6×6 k-mesh, light settings) to 9.0 min (12 atoms, 256 k-points, spin-polarised) on 16 vCPUs, summing to 38 min.", "The learned potential PET-OMat, finite-difference Hessian to precondition DFT's relaxation, 3 runs: from 8 s (6 atoms) to 10 s (12 atoms) on 4 vCPUs (AMD EPYC), summing to 27 s.", "VASP, BEEF-vdW relaxation, 3 runs (spin-polarised): from 3.4 min (6 atoms, 6×6×6 k-mesh, 3 steps) to 13 min (12 atoms, 108 k-points, 4 steps) on 16 vCPUs, summing to 29 min.", "VASP, BEEF-vdW single point with band energies (6 atoms, 8×8×8 k-mesh, bands at 51 k-points, spin-polarised): 4.1 min on 16 vCPUs (AMD EPYC).", "Together these used 19 vCPU-hours."]}}